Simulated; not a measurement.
{"formula": "YbFeF6", "space_group": "R-3", "property": "effective masses", "method": {"name": "r²SCAN+U without spin–orbit coupling or phonons, as the bare bands' conductivity masses, averaged over each edge's carriers at 300 K", "program": "The DFT code and BoltzTraP2 26.3.1"}, "notes": ["A carrier's mass is the harmonic mean over directions.", "The distance to the next band is the least at one k-point, among the states within 0.1 eV of the edge.", "A density-of-states mass is that of one band with both spins which would hold as many carriers.", "The moments are held in their order, which a real crystal may have lost at 300 K. Another order, even of nearly the same energy, can halve or double a heavy mass.", "Values are capped at 50 mₑ. A heavier mass is only rough, and the interpolation's noise can make it far too light.", "These masses can depend strongly on the U, and with the same U two codes differed by a quarter in one of our tests. Real carriers in such a crystal may hop as small polarons, which are left out.", "Coordinates of k are in the reciprocal axes of the conventional cell.", "The remaining notes are on the crystal's structure and ground state.", "r²SCAN binds trivalent Yb too weakly, by about 0.6 eV for each Yb atom beyond its usual error, and divalent YbCl₂ by 0.4, in our tests against measurement. It also puts Yb's filled 4f levels too high, which narrows the gap of a compound of divalent Yb or closes it.", "Beside the open 4f shell of trivalent Ce, Eu or Yb, the gap in r²SCAN+U usually opens at the 4f levels, and was 4 to 8 times too narrow in our tests on five oxides.", "With spin–orbit coupling a gap in r²SCAN+U is usually too narrow, so it needn't be nearer the real one than the gap without.", "r²SCAN+U can choose the wrong magnetic order, or give one to a crystal that really has none."], "caution": "Some of these results are doubtful; see the notes after them.", "values": {"electron_mass_mₑ": "over 50", "electron_masses_by_direction_mₑ": {"in the ab plane": "over 50", "along c": 36}, "electron_density_of_states_mass_mₑ": 19, "effective_density_of_conduction_states_at_300_K_per_cm3": 2e+21, "conduction_bottom_at": "zone-boundary point k = (0, 0, 1.5)", "distance_to_the_next_conduction_band_of_its_spin_eV": "over 5", "distance_to_the_conduction_bottom_of_the_other_spin_eV": 1.78, "hole_mass_mₑ": 17, "hole_masses_by_direction_mₑ": {"in the ab plane": 17, "along c": 16}, "hole_density_of_states_mass_mₑ": 20, "effective_density_of_valence_states_at_300_K_per_cm3": 2.2e+21, "valence_top_at": "zone-boundary point k = (0.5, 0, 0.5)", "distance_to_the_next_valence_band_of_its_spin_eV": 0.0, "distance_to_the_valence_top_of_the_other_spin_eV": 1.03}, "structure": {"cell": {"a": 5.509, "c": 14.025}, "sites": [["Yb", "3a", 0, 0, 0], ["Fe", "3b", 0, 0, 0.5], ["F", "18f", 0.0837, 0.3535, 0.0869]], "relaxed_in": "r²SCAN+U (U = 2.5 eV on Fe)", "starting_structure": "a calculated one from the Open Quantum Materials Database"}, "ground_state": {"method": "r²SCAN+U", "program": "dft", "energy_above_hull_meV_per_atom": 41, "magnetic_order": "ferrimagnetic", "kind_of_order_is_decided_in_this_method": false}, "notes_on_the_results": {"notes": ["Spin–orbit coupling, which is left out, takes much of r²SCAN+U's gap, so the real masses may be far from these, and even several times lighter.", "Electrons, whose edge lies at the zone-boundary point k = (0, 0, 1.5): 72 mₑ in the ab plane and 35.5 along c, with a harmonic mean of 54. Their density-of-states mass, that of one band with both spins which would hold as many carriers as all their valleys do, is 18.5 mₑ. At the edge's own wavevector, the next band of its spin lies 7.17 eV higher. Among the states within 0.1 eV of the edge, that vertical distance falls to about 5.06 eV. The other spin's edge lies about 1.78 eV higher.", "The valence band comes within 0.02 eV of its top at the zone-boundary point k = (0, 0, 1.5) too.", "HSE06 puts the conduction bottom at zone-boundary point k = (0, 0.5, 1), so the electrons' masses may differ from these.", "HSE06 puts the valence top at zone-boundary point k = (0, 0, 1.5), so the holes' masses may differ from these.", "The gap of these bands, 1.12 eV, is well under HSE06's, 5.24, but HSE06 can overstate the gaps of such compounds, so either may be the nearer.", "The remaining notes are on the crystal's structure and ground state.", "The crystal's relaxation moved far from the starting structure.", "The magnetic order is undecided, since the states that were compared may fill their orbitals differently."], "on_the_method": {"known_error": "We have no test on magnets or on bands as narrow as its electrons' and holes', whose masses depend strongly on the functional and the U, and whose real carriers often hop as small polarons."}}, "run_times": {"this_property": ["r²SCAN+U single point with band energies, 4 runs (8 atoms, 7×7×7 k-mesh, spin-polarised): from 33 s (bands at 268 k-points) to 57 s (bands at 320 k-points) on 16 vCPUs (Intel Xeon), summing to 2.7 min.", "BoltzTraP2, band interpolation and Boltzmann transport (8 atoms, 4 bands, 306 irreducible k-points): 6 s on 4 vCPUs (AMD EPYC).", "Together these used 44 vCPU-minutes."]}}